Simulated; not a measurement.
{"formula": "GdPdHg", "space_group": "P-62m", "property": "Mössbauer parameters", "of": {"nucleus": "155Gd"}, "method": {"name": "r²SCAN", "program": "dft", "known_error": "In our tests its isomer shifts missed 17 measured ones by 0.02 mm/s on average, of a range of 0.7."}, "notes": ["The parameters are for atoms at rest. Velocities are for the γ ray of 86.5 keV. The coupling is eQVzz, for the ground level's tabulated quadrupole moment Q of +1270 mb (Stone, IAEA, INDC(NDS)-0833, 2021).", "The isomer shift is against a source in SmPd₃, from the density at the nucleus by a straight line that is fitted to the measured shifts of 17 sites. Thirteen of those sites are in closely related silicides, and none is in an oxide. In our tests on three metals, Vzz was 0.4 to 1.6 times the measured one.", "Spin–orbit coupling is left out, which can move the gradients at and beside Gd and Hg. In our tests it moved some heavy elements' by next to nothing, and Bi's in Bi₂Se₃ by over half.", "The gradients are those of the magnetic state, whose order, uneven filling of the orbitals or slight distortion can give a site a gradient or an asymmetry that the structure's symmetry forbids.", "The remaining notes are on the crystal's structure and ground state.", "r²SCAN can choose the wrong magnetic order in a metal."], "values": {"sites": {"Gd": {"isomer_shift_mm_per_s": 0.31, "quadrupole_coupling_mm_per_s": -0.99, "Vzz_1e21_V_per_m2": -2.25, "asymmetry": 0.33, "Vzz_axis": "at right angles to c"}}}, "structure": {"cell": {"a": 7.707, "c": 3.82}, "sites": [["Gd", "3f", 0.3971, 0, 0], ["Pd", "1a", 0, 0, 0], ["Pd", "2d", "1/3", "2/3", 0.5], ["Hg", "3g", 0.732, 0, 0.5]], "relaxed_in": "r²SCAN", "starting_structure": "a calculated one from the Open Quantum Materials Database"}, "ground_state": {"method": "r²SCAN", "program": "dft", "energy_above_hull_meV_per_atom": 0, "magnetic_order": "ferromagnetic"}, "notes_on_the_results": {"notes": ["No hyperfine field is given, since in our tests at Eu and Gd its contact part was 3 to 8 times the whole measured field."]}, "run_times": {"this_property": ["r²SCAN single point with electric field gradients, 2 runs (9 atoms, spin-polarised): 2.5 min (1,377 k-points) and 3.2 min (2,541 k-points) on 16 vCPUs (AMD EPYC)."]}}